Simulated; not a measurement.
{"formula": "Ba2Np2O7", "space_group": "Imma", "property": "effective masses", "method": {"name": "r²SCAN without spin–orbit coupling or phonons, as the bare bands' conductivity masses, averaged over each edge's carriers at 300 K", "program": "The DFT code and BoltzTraP2 26.3.1"}, "notes": ["A carrier's mass is the harmonic mean over directions.", "The distance to the next band is the least at one k-point, among the states within 0.1 eV of the edge.", "A density-of-states mass is that of one band with both spins which would hold as many carriers.", "The moments are held in their order, which a real crystal may have lost at 300 K. Another order, even of nearly the same energy, can halve or double a heavy mass.", "In reality an actinide's 5f bands are much changed by spin–orbit coupling and by correlation, which are left out, so the figures for any edge that is made of them are only a rough guide.", "The remaining notes are on the crystal's structure and ground state.", "A partly filled 5f shell has several states in r²SCAN, and a calculation can end in one that is up to 0.1 eV per atom above the lowest, with another gap and another ranking of the magnetic orders.", "The ground state's moments on neptunium are the spins alone, without the orbital moments that spin–orbit coupling brings. The real moments on neptunium, and their order, may be quite different, or they may vanish.", "r²SCAN puts the filled 5f levels of neptunium too high and the empty ones too low, so the real gap may be much wider than r²SCAN's, as it was by 1.5 to 2 eV in our tests of three dioxides.", "The ground state's two gaps alone don't show whether spin–orbit coupling has inverted the bands.", "r²SCAN can choose the wrong magnetic order, or give one to a crystal that really has none."], "caution": "Some of these results are doubtful; see the notes after them.", "structure": {"cell": {"a": 8.18, "b": 11.275, "c": 8.141}, "sites": [["Ba", "4a", 0, 0, 0], ["Ba", "4c", 0.25, 0.25, 0.25], ["Np", "4b", 0, 0, 0.5], ["Np", "4d", 0.25, 0.25, 0.75], ["O", "4e", 0, 0.25, 0.8414], ["O", "8h", 0, 0.0923, 0.288], ["O", "16j", 0.2067, 0.1204, 0.5642]], "relaxed_in": "r²SCAN", "starting_structure": "a guess, made by putting other elements into another crystal's structure, and relaxing or resizing it with learned potentials"}, "values": {"electron_mass_mₑ": 3.5, "electron_masses_by_direction_mₑ": {"along a": 1.6, "along b": 6.9, "along c": 10}, "electron_density_of_states_mass_mₑ": 4.3, "effective_density_of_conduction_states_at_300_K_per_cm3": 2.2e+20, "conduction_bottom_at": "Γ", "distance_to_the_next_conduction_band_of_its_spin_eV": 0.0, "distance_to_the_conduction_bottom_of_the_other_spin_eV": 0.58, "hole_mass_mₑ": 3.8, "hole_masses_by_direction_mₑ": {"along a": 2.1, "along b": 4.8, "along c": 9.5}, "hole_density_of_states_mass_mₑ": 2.3, "effective_density_of_valence_states_at_300_K_per_cm3": 9e+19, "valence_top_at": "Γ", "distance_to_the_next_valence_band_of_its_spin_eV": 0.28, "distance_to_the_valence_top_of_the_other_spin_eV": 1.94}, "ground_state": {"method": "r²SCAN", "program": "dft", "energy_above_hull_meV_per_atom": 12, "magnetic_order": "ferromagnetic"}, "notes_on_the_results": {"notes": ["The gap of these bands, 0.67 eV, is well under HSE06's, 2.52, so their edges may be other states than the real ones, or have other shapes.", "The remaining notes are on the crystal's structure and ground state.", "The gap depends on the magnetic order: on the k-points of the final runs in r²SCAN, an order with opposed spins at +5.7 meV per Np has a gap about 0.3 eV wider than the given order's."], "on_the_method": {"known_error": "We have no test on magnets or on bands as narrow as its electrons' and holes', whose masses depend strongly on the functional, and whose real carriers often hop as small polarons."}}, "run_times": {"this_property": ["r²SCAN single point with band energies, 5 runs (22 atoms, 5×5×5 k-mesh, spin-polarised): from 88 s (bands at 27 k-points) to 6.1 min (bands at 226 k-points) on 16 vCPUs (Intel Xeon), summing to 17 min.", "BoltzTraP2, band interpolation and Boltzmann transport (22 atoms, 13 bands, 397 irreducible k-points): 6 s on 4 vCPUs (Intel Xeon).", "Together these used 4.6 vCPU-hours."]}}